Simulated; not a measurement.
{"formula": "DyPdBi", "space_group": "F-43m", "property": "orbital make-up of the electronic states", "method": {"name": "r²SCAN, with Löwdin's projections of the states", "program": "our DFT code", "known_error": "In our tests on 61 crystals, our DFT code and VASP agreed within 0.05 eV on a centre and 1 point on a share nine times in ten, but another choice of orbitals often changes a share by 10 to 60% of itself, and typically moves a centre by 0.1 eV, or by 0.3 for an early metal's d and 0.7 for a metal's p."}, "notes": ["Our DFT code projects the states on free atoms' orbitals, made orthogonal by Löwdin's method, and our own script averages over energy, so counts and shares are approximate.", "A shell's centre is the mean energy of the middle 80% of its filled states, over all its element's atoms, and its marks are the means around their 10% and 90% points. Its count includes its share of the bonds, so a formally empty shell has one too.", "Energies are from the valence-band top, and states are counted down to −12 eV, or −17 for Dy 5d, Bi 6s and Bi 6p. A shell may have gaps between its marks, so its centre is a mean and needn't be a level. Weight in a distant band can pull a mark far out, and the centre too.", "The shares of the highest filled and the lowest empty state are means over any states that are degenerate with them. Those within 0.3 eV can differ, since a flatter band nearby can outweigh that state.", "The rest of the states lies in shells that aren't named, such as most elements' outer s, or in no orbital, as between the atoms. At the lowest empty state it is so large that the named shells are a poor description. Most metals' empty p shells aren't projected on, so their neighbours' counts and shares take in part of that weight.", "The d shell of Dy is wide enough to take in part of the neighbours' states, so its weight in the filled states can be too high.", "These states are calculated without spin–orbit coupling, which would split Bi 6p, and could mix or swap the make-up of the band edges.", "The remaining notes are on the crystal's structure and ground state.", "Dy is calculated as trivalent, with its 4f electrons held in the core, so their moment and levels are left out. Its PAW file is pslibrary's, regenerated with an added f projector that was set by agreement with VASP.", "Without spin–orbit coupling, the gap in r²SCAN of a compound of Pb, Bi or Po can be far wider than the real one, as it is in PbTe and Bi₂Te₃.", "The ground state's values with spin–orbit coupling are our DFT code's without it, plus the changes that VASP finds in r²SCAN, since our DFT code can't add it with our PAW files that hold 4f electrons in the core."], "values": {"filled_shells": {"Dy 5d": {"electrons_per_atom": 2.0, "centre_eV": -2.88, "lower_mark_eV": null, "upper_mark_eV": -1.1}, "Pd 4d": {"electrons_per_atom": 9.3, "centre_eV": -3.84, "lower_mark_eV": -4.7, "upper_mark_eV": -2.6}, "Bi 6s": {"electrons_per_atom": 1.6, "centre_eV": -11.65, "lower_mark_eV": -11.9, "upper_mark_eV": -8.5}, "Bi 6p": {"electrons_per_atom": 3.7, "centre_eV": -3.19, "lower_mark_eV": -5.2, "upper_mark_eV": -1.4}}, "shares_within_0.3_eV_of_the_valence_band_top_percent": {"Dy 5d": 61, "Bi 6p": 29, "Pd 4d": 4, "the rest": 5}, "shares_within_0.3_eV_of_the_conduction_band_bottom_percent": {"Dy 5d": 59, "Pd 4d": 17, "Bi 6p": 14, "Bi 6s": 2, "the rest": 8}, "shares_of_the_highest_filled_state_percent": {"Dy 5d": 71, "Bi 6p": 22, "Pd 4d": 1, "the rest": 6}, "shares_of_the_lowest_empty_state_percent": {"Bi 6s": 45, "the rest": 55}}, "structure": {"cell": {"a": 6.668}, "sites": [["Dy", "4a", 0, 0, 0], ["Pd", "4c", 0.25, 0.25, 0.25], ["Bi", "4b", 0.5, 0.5, 0.5]], "relaxed_in": "r²SCAN", "starting_structure": "a calculated one from the Materials Project"}, "ground_state": {"method": "r²SCAN", "program": "our DFT code", "energy_above_hull_meV_per_atom": 0, "magnetic_order_without_4f_moments": "none"}, "notes_on_the_results": {"notes": ["Part of Dy 5d lies far down, among the s bands, which pull its lower mark down to −7.4 eV, so that isn't given as a value."]}, "run_times": {"this_property": ["Our DFT code, r²SCAN single point with density of states (3 atoms, 9×9×9 k-mesh, 15×15×15 k-mesh for the density of states): 12 s on 4 vCPUs (AMD EPYC)."]}}